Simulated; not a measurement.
{"property": "adsorption energy", "adsorbate": "SiH3Cl", "adsorbate_name": "chlorosilane", "adsorbate_formula": "H3ClSi", "surface": "bare cubic TaN(100), distorted", "series": ["Adsorption of the chlorosilanes on bare cubic TaN(100), distorted, changing the number of Cl"], "definition": "The energy of the slab with one adsorbate, less those of the relaxed clean slab and the free adsorbate, so that a negative one means binding. It has no zero-point, thermal or spin–orbit term.", "method": "Plane-wave PAW DFT, with a dipole correction and Gaussian smearing of 0.2 eV, extrapolated to none. r²SCAN+rVV10 relaxed the slabs at a cutoff of 570 eV with a Γ-centred 3×3 mesh. rev-vdW-DF2, vdW-DF2 and RPBE each relaxed the lowest structure and its references again, with no search of its own (so a looser form may be lower in it) and with the slab scaled to its own lattice, at 510 eV (570 for vdW-DF2). The free adsorbate is in a box, at Γ with 0.01 eV of smearing. The DFT code's cutoffs are the middle of a smooth edge, and its single points have its search for lower electronic states. The slab's runs have no spin.", "slab": "The slab was cut from the bulk crystal, with 3 atomic layers. The lowest is held at the bulk's places. The best arrangements from annealing with the learned potential PET-MAD-S were at most 0.01 eV lower in DFT. Its cell has 48 Ta and 48 N, and one adsorbate on one side, which is 0.65 per nm².", "search": "The learned potential PET-MAD with D3 and another learned potential proposed poses from 208 starts and 48 further moves. DFT took a few steps in 12 trials, and went on to relax 4. The search was for the whole molecule, and didn't look for its reactions, whose products may lie much lower. Starts were put in contact, so a barrier may lie between the gas and a structure here.", "known_errors": "Against 5 measured energies of small molecules on RuO₂, IrO₂ and TiN, r²SCAN+rVV10 failed our check. It missed them by 0.47 eV on average (41% of their mean), mostly binding too strongly. The other methods' errors in the energies were 31% in rev-vdW-DF2, 17% in vdW-DF2 and 36% in RPBE. None of those adsorbates had Cl or Si. Against the RPA on its own structures, on Cu, Ru, Mo and TiN, r²SCAN+rVV10 bound molecules more strongly by 0.42 eV on average (44%, in 38 cases), and atoms and radicals by 0.45 eV (12%, in 17). rev-vdW-DF2 did so by 21% and 13%. In 70 random cases, two searches that were at least as thorough as this one differed by over 0.05 eV in five (by up to 1.2 eV, or about 50%), and in a sixth only one of them found a minimum with the molecule whole. So a lower structure is missed in a few per cent or more. In 25 cases, 1.3 to 2 times the area moved the energy by 0.02 eV on average (1%), and 0.19 at most. On ten metallic faces two more held layers moved CO's and O's energies by 0.06 eV on average (2%), and by 0.13 at most. ", "notes": ["Real cubic TaN has vacancies. This perfect, thin slab distorts, which lifts one top N in four and lowers the energy by about 0.17 eV for each top Ta. That pattern is this cell's, not a measured one, and an adsorbate can change it.", "The energies here count from a higher, metastable form."], "doubts": ["Some of these results are doubtful; see the notes after them."], "adsorption_energy_eV": {"r²SCAN+rVV10": -1.54, "rev-vdW-DF2": -1.32, "vdW-DF2": null, "RPBE": null}, "why_null": {"vdW-DF2": "It didn't keep this form in that functional. It is split into ClH2Si (bonded to the surface's Ta) and H (bonded to the surface's Ta). Within the adsorbate 1 Si–H bond opened.", "RPBE": "It didn't keep this form in that functional. It is split into ClH2Si (bonded to the surface's Ta) and H (bonded to the surface's Ta). Within the adsorbate 1 Si–H bond opened."}, "agreement": "The 2 functionals agree on the sign. They span 0.22 eV, or 14% of r²SCAN+rVV10's value.", "lower_product_from_another_start": {"about": "So in r²SCAN+rVV10 the whole adsorbate is at best metastable. The barrier to this wasn't calculated and may be high, and other products may lie lower.", "binding": "It is split into SiH2 (bonded to the surface's N and Ta), H (bonded to the surface's Ta) and Cl (bonded to the surface's Ta). Within the adsorbate 1 Si–H and 1 Si–Cl bonds opened.", "energy_from_the_same_zero_eV": {"r²SCAN+rVV10": -2.63, "rev-vdW-DF2": -2.26, "vdW-DF2": null, "RPBE": -1.36}, "why_null": {"vdW-DF2": "In that functional the slab distorted far from the adsorbate, so its energy isn't that of binding alone."}}, "in_r²SCAN+rVV10": {"geometry": {"about": "A bond here is a distance within 0.4 Å of the sum of two covalent radii, or 0.3 Å with H.", "binding": "Its Si is bonded to 1 N and 1 Ta of the surface; 3 of its H are each bonded to 1 Ta of the surface.", "bonds_to_the_surface": {"adsorbate Si (which had bonds to 1 Cl and 3 H) to surface Ta (which had 5 N among its neighbours)": {"ang": [2.66], "bond_index_ICOBI": [0.59]}, "adsorbate H (which had bonds to 1 Si) to surface Ta (which had 5 N among its neighbours)": {"ang": [1.89, 1.94, 2.08], "bond_index_ICOBI": [0.38, 0.35, 0.25]}, "adsorbate Si (which had bonds to 1 Cl and 3 H) to surface N (which had bonds to 5 Ta)": {"ang": [1.98], "bond_index_ICOBI": [0.41]}}, "height_of_its_lowest_Si_over_the_outermost_N_ang": 1.82, "its_most_changed_bonds_free_and_adsorbed_ang": {"Si–H": [[1.477, 1.743], [1.477, 1.739], [1.477, 1.665]], "Si–Cl": [[2.053, 2.127]]}, "largest_move_in_the_slab_but_for_H_ang": {"N": 0.59}, "shortest_distance_to_its_periodic_images_ang": 10.13}, "parts_of_the_energy_eV": {"straining_the_slab": 0.56, "straining_the_adsorbate": 3.44, "joining_the_two_in_those_shapes": -5.54}, "rVV10's_term_within_the_whole_eV": -0.33, "bader_charges_e": {"net_on_the_adsorbate's_atoms": -0.66, "at_its_closest_bonds_before_and_after": {"adsorbate H (which had bonds to 1 Si)": [-0.68, -0.61], "surface Ta (which had 5 N among its neighbours)": [1.81, 1.77], "adsorbate Si (which had bonds to 1 Cl and 3 H)": [2.85, 1.96], "surface N (which had bonds to 5 Ta)": [-1.76, -1.91]}}, "dipole_of_the_free_adsorbate_debye": 1.23, "work_function_clean_and_covered_eV": [3.35, 4.13], "d_band_centre_of_the_clean_site_from_the_fermi_level_eV": {"Ta": 0.54}, "vibrations": {"about": "Harmonic and unscaled. The slab is fixed but for atoms bonded to the adsorbate (unless 6.5 or more times as heavy as their partner), so some modes are partly the slab's. The zero-point change is with all of it fixed. The adsorbed list has only modes with over 12% of their kinetic energy on the adsorbate, so it may lack the Si–N stretching against the surface, in which mostly the slab's lighter atom moves. Modes against the surface are rough, and those under 100 cm⁻¹ aren't listed.", "free_per_cm": [2257, 2256, 2244, 952, 952, 946, 660, 660, 545], "adsorbed_per_cm": [1521, 1389, 1309, 1184, 1070, 1010, 881, 760, 614, 482, 460, 281, 260, 163, 120], "change_of_zero_point_energy_on_adsorption_eV": -0.03}, "structure": {"about": "In Å, from the slab's nearest atom, with z along the outward normal.", "cell_ang": [[12.409, 0.0, 0.0], [0.0, 12.409, 0.0], [0.0, 0.0, 22.0]], "adsorbate": ["Si 1.50 -1.66 1.87", "H 0.45 -0.27 1.81", "H 2.68 -0.50 1.88", "H 2.84 -2.78 1.82", "Cl 1.40 -1.69 3.99"], "nearest_atoms_of_the_slab": ["Ta 0.00 0.00 0.00", "Ta 3.33 -3.17 -0.01", "N 1.75 -1.47 -0.08", "Ta 3.33 0.16 0.01", "Ta 0.02 -2.96 0.08", "N -1.57 -1.50 0.37", "N 1.66 -4.63 0.04", "N 4.78 -1.49 0.20", "N 1.66 1.62 0.05", "N 4.83 -4.63 0.49", "N -1.41 1.63 0.27", "N 4.81 1.64 0.63", "Ta 3.32 -6.06 -0.06", "Ta -2.92 0.06 -0.09", "Ta 6.22 -3.10 -0.09"]}}, "as_the_other_functionals_relaxed_it": {"rev-vdW-DF2": {"lattice_longer_by_percent": 0.4, "bond_from_its_Si_to_Ta_ang": 2.7}}, "orbital_levels_from_the_vacuum_eV": {"about": "An empty level within 1.2 eV of the vacuum is left out.", "r²SCAN+rVV10": {"free_adsorbate": {"highest_filled": -8.0}}}, "notes_on_the_results": {"doubts": ["It counts as whole, but has 1 Si–H bond stretched by over 18%, and so has gone part of the way to a reaction.", "An atom of the slab more than 5 Å from the adsorbate moved by 0.6 Å, so the value may depend on the size of the cell."]}, "runs_below": "They are those on the slab with its adsorbate, and any that ran out of memory. The references' had like inputs, and are left out with their warnings. The first steps were stopped after six on purpose, which the DFT code can call a failure.", "run_times": ["run in the DFT code that needed more memory, 20 runs: 147 to 696 s each on 8 vCPUs (AMD EPYC, Intel Xeon).", "relaxations with a learned potential, and not DFT (101 atoms): 28 s on one shared H100.", "search for poses with the learned potential PET-MAD-S 1.6.0 and D3 (101 atoms): 488 s on 16 vCPUs (Intel Xeon).", "r²SCAN+rVV10 first steps from several poses in the DFT code, 4 runs (101 atoms): 828 to 2,071 s each on 16 vCPUs (Intel Xeon).", "r²SCAN+rVV10 relaxation, 4 runs (101 atoms): 446 to 1,420 s each on 16 vCPUs (AMD EPYC, Intel Xeon).", "run in the DFT code that needed more memory: 7,671 s on 16 vCPUs (Intel Xeon).", "r²SCAN+rVV10 forces at displaced structures, for vibrations, in the DFT code (101 atoms): 2,903 s on 32 vCPUs (AMD EPYC).", "r²SCAN+rVV10 single point, 2 runs (101 atoms): 552 to 659 s each on 16 vCPUs (AMD EPYC, Intel Xeon).", "rev-vdW-DF2 relaxation, 2 runs (101 atoms): 787 to 936 s each on 16 vCPUs (Intel Xeon).", "rev-vdW-DF2 single point, 2 runs (101 atoms): 207 to 631 s each on 16 vCPUs (Intel Xeon).", "vdW-DF2 relaxation, 2 runs (101 atoms): 402 to 3,192 s each on 16 vCPUs (AMD EPYC, Intel Xeon).", "vdW-DF2 single point, 2 runs (101 atoms): 126 to 392 s each on 16 vCPUs (AMD EPYC, Intel Xeon).", "RPBE relaxation, 2 runs (101 atoms): 1,034 to 1,645 s each on 8 vCPUs (AMD EPYC, Intel Xeon).", "RPBE single point, 2 runs (101 atoms): 164 to 255 s each on 16 vCPUs (Intel Xeon)."]}